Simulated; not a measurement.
{"formula": "Mg6MnS8", "space_group": "Fm-3m", "property": "surface energy and band edges", "of": {"face": "(1 1 0)", "termination": "half a plane of S, with half a plane of Mg at 0.13 Å, half a plane of S at 0.26 Å and Mg2MnS4 at 1.96 Å beneath it as cut"}, "method": {"name": "r²SCAN on a slab, with HSE06 for the band edges that are marked so", "program": "dft", "known_error": "Magnets with a gap are untested, and on ten faces of other crystals ionisation energies were on average 0.8 eV too low in r²SCAN and 0.4 eV off in HSE06, and up to 1.7 and 1.1 too low."}, "notes": ["The slab was started in the crystal's magnetic order, and no other was tried at the face.", "The band edges are the crystal's own, and leave out the face's states in the gap.", "The moments are sizes, for each element's outermost atoms, however deep those lie. Each is within a sphere whose radius is about 0.4 of its atom's shortest bond, so a change in that bond at the face changes the value by that alone.", "The cut isn't flat, but goes round some atoms.", "The cut breaks 15.9 Mg–S (2.58 to 2.59 Å) and 2.7 Mn–S (2.40 Å) bonds per nm², for the two new faces together.", "The slab's atoms weren't shaken in DFT, so any distortion that orders the orbitals at the face may have been missed. In our tests with a U on six faces whose ions have a choice of orbitals, shaking lowered two surface energies, by 12 and 23%.", "The slab is bare and stoichiometric. A learned potential (PET-OMat) chose its cut and starting positions, from which r²SCAN relaxed it, with its middle held. A reconstruction may have been missed.", "The remaining notes are on the crystal's structure and ground state.", "r²SCAN can choose the wrong magnetic order, or give one to a crystal that really has none."], "caution": "The crystal's structure or ground state is in some doubt; see the notes after the results.", "values": {"surface_energy_J_per_m2": 0.78, "ionisation_energy_eV": 5.86, "electron_affinity_eV": 4.87, "ionisation_energy_hse06_eV": 6.19, "electron_affinity_hse06_eV": 4.85, "gap_at_face_eV": 0.64, "empty_surface_states_below_conduction_bottom_eV": 0.35, "tensile_surface_stress_averaged_over_directions_N_per_m": 0.5, "outer_atoms_move_out_from_slab_middle_A": {"S": 0.08}, "moment_within_spheres_of_topmost_atoms_μB": {"Mn": 3.04}, "their_moment_within_spheres_in_the_crystal_μB": {"Mn": 3.12}}, "structure": {"cell": {"a": 10.321}, "sites": [["Mg", "24d", 0, 0.25, 0.25], ["Mn", "4a", 0, 0, 0], ["S", "8c", 0.25, 0.25, 0.25], ["S", "24e", 0.2322, 0, 0]], "relaxed_in": "r²SCAN", "starting_structure": "a calculated one, made by putting other elements into a structure from the Materials Project or the Crystallography Open Database and relaxing it with the learned potential PET-OMat", "slab": {"atoms": 90, "thickness_A": 21.9, "surface_cell": {"a": 7.3, "b": 10.32, "gamma": 90.0}}}, "ground_state": {"method": "r²SCAN", "program": "dft", "energy_above_hull_meV_per_atom": 14, "magnetic_order": "antiferromagnetic"}, "notes_on_the_results": {"notes": ["The remaining notes are on the crystal's structure and ground state.", "Without a U, the gap in r²SCAN of a compound with moments on an open d shell can be several times too narrow."]}, "run_times": {"this_property": ["The learned potential PET-OMat, first guess at the structure, which DFT may not use (30 atoms): 9 s on 4 vCPUs (AMD EPYC).", "The learned potential PET-OMat, screening and relaxations of candidate slabs, 5 runs: from 10 s (at most 96 atoms) to 4.6 min (at most 200 atoms, 2 faces) on 16 vCPUs, summing to 9.7 min.", "r²SCAN single point, 15 runs (spin-polarised): from 14 s (30 atoms, 4×4×4 k-mesh) to 8.4 min (180 atoms, 6 k-points, cell with vacuum) on 16 vCPUs (AMD EPYC), summing to 37 min.", "r²SCAN single point (30 atoms, 9 k-points, spin-polarised, cell with vacuum): 31 s on 4 vCPUs (AMD EPYC).", "r²SCAN single point, 2 runs (180 atoms, 20 k-points, spin-polarised, cell with vacuum): 14 min each on 32 vCPUs (Intel Xeon).", "r²SCAN relaxation in a fixed cell, 6 runs (spin-polarised, cell with vacuum): from 21 s (30 atoms, 16 k-points, 4 steps) to 7.9 min (180 atoms, 4 k-points, 6 steps) on 16 vCPUs (AMD EPYC), summing to 17 min.", "r²SCAN single point with band energies, 4 runs (spin-polarised): from 11 s (30 atoms, 32 k-points, bands at 1 k-point) to 14 min (180 atoms, 6 k-points, bands at 14 k-points, cell with vacuum) on 16 vCPUs (AMD EPYC), summing to 18 min.", "r²SCAN single point with band energies (30 atoms, 18 k-points, bands at 1 k-point, spin-polarised): 20 s on 4 vCPUs (AMD EPYC).", "HSE06 single point with band energies (30 atoms, 18 k-points, bands at 1 k-point, spin-polarised): 28 s on 16 vCPUs (AMD EPYC).", "HSE06 single point with band energies (30 atoms, 18 k-points, bands at 1 k-point, spin-polarised): 26 s on 32 vCPUs (AMD EPYC).", "PBEsol+U single point, 6 runs (30 atoms, 4 k-points, spin-polarised): 12 to 20 s each on 4 vCPUs (AMD EPYC), summing to 93 s.", "PBEsol+U search for the lowest filling of the orbitals (30 atoms, 4 k-points, spin-polarised, light settings): 8 s on 4 vCPUs (AMD EPYC).", "HSE06 single point, 3 runs (spin-polarised, cell with vacuum): from 1.8 min (30 atoms, 9 k-points) to 24 min (120 atoms, 4 k-points) on 16 vCPUs (AMD EPYC), summing to 33 min.", "Together these used 46 vCPU-hours.", "These runs were for 4 cuts of its faces together."]}}